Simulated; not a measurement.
{"formula": "Na3AuIn2", "space_group": "Fd-3m", "property": "a calculation that gave no result", "of": {"calculation": "the Boltzmann equation for a metal", "settings": {"spin-orbit": true, "functional": "PBEsol"}}, "method": {"name": "An attempt at harmonic phonons and their coupling to the electrons by linear response in PBEsol, with spin–orbit coupling, and then at the Boltzmann equation", "program": "dft"}, "structure": {"origin_choice": 2, "cell": {"a": 13.513}, "sites": [["Na", "48f", 0.4198, 0.125, 0.125], ["Au", "16c", 0, 0, 0], ["In", "32e", 0.2083, 0.2083, 0.2083]], "relaxed_in": "r²SCAN", "starting_structure": "a measured one from the Crystallography Open Database"}, "ground_state": {"method": "r²SCAN", "program": "dft", "energy_above_hull_meV_per_atom": 4, "magnetic_order": "none"}, "notes_on_the_results": {"notes": ["No value is given. The calculation needed more memory than a run is given here. For the linear response, the crystal was first relaxed again in PBEsol, where its volume is 1.9% smaller. The second relaxation has no spin–orbit coupling."]}, "run_times": {"this_calculation": ["PBEsol single point, 2 runs (24 atoms): 10 s (16 k-points) and 43 s (6×6×6 k-mesh) on 4 vCPUs (Intel Xeon).", "PBEsol relaxation (24 atoms, 4×4×4 k-mesh, 5 steps): 16 s on 16 vCPUs (Intel Xeon).", "PBEsol+SOC DFPT electron–phonon coupling with its ground state, Boltzmann resistivity and Eliashberg equations, out of memory (24 atoms, 32 k-points, 4-point q-mesh): 11 h on 60 vCPUs (Intel Xeon).", "Together these used 662 vCPU-hours."]}}